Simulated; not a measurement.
{"formula": "Sc6MgAl3", "space_group": "P2_1/m", "property": "orbital make-up of the electronic states", "method": {"name": "r²SCAN, with Löwdin's projections of the states", "program": "our DFT code", "known_error": "In our tests on 61 crystals, our DFT code and VASP agreed within 0.05 eV on a centre and 1 point on a share nine times in ten, but another choice of orbitals often changes a share by 10 to 60% of itself, and typically moves a centre by 0.1 eV, or by 0.3 for an early metal's d and 0.7 for a metal's p."}, "notes": ["Our DFT code projects the states on free atoms' orbitals, made orthogonal by Löwdin's method, and our own script averages over energy, so counts and shares are approximate.", "A shell's centre is the mean energy of the middle 80% of its filled states, over all its element's atoms, and its marks are the means around their 10% and 90% points. Its count includes its share of the bonds, so a formally empty shell has one too.", "Energies are from the Fermi level, and states are counted down to −17 eV. A shell may have gaps between its marks, so its centre is a mean and needn't be a level. Weight in a distant band can pull a mark far out, and the centre too.", "Densities of states are of both spins, and are converged to about 5%, except beside narrow peaks and in dips. Those at the Fermi level are averaged over about 0.1 eV, so beside a steep edge they take in its tail.", "The rest of the states lies in shells that aren't named, such as most elements' outer s, or in no orbital, as between the atoms. Most metals' empty p shells aren't projected on, so their neighbours' counts and shares take in part of that weight.", "The d shell of Sc is wide enough to take in part of the neighbours' states, so its weight in the filled states and at the Fermi level can be too high."], "caution": "The crystal's structure or ground state is in some doubt; see the notes after the results.", "values": {"filled_shells": {"Sc 3d": {"electrons_per_atom": 1.9, "centre_eV": -1.23, "lower_mark_eV": -3.6, "upper_mark_eV": -0.2}, "Al 3p": {"electrons_per_atom": 2.6, "centre_eV": -2.16, "lower_mark_eV": -4.7, "upper_mark_eV": -0.7}}, "states_at_the_fermi_level_per_eV_per_atom": 0.78, "mean_states_per_eV_per_atom_in_ranges_from_the_fermi_level": {"−1.5 to 0 eV": 0.78, "−0.3 to 0 eV": 0.79, "0 to 0.3 eV": 0.85, "0 to 1.5 eV": 0.99}, "shares_at_the_fermi_level_percent": {"Sc 3d": 78, "Al 3p": 11, "the rest": 12}, "states_at_the_fermi_level_per_eV_per_atom_of_its_element": {"Sc 3d": 1.0, "Al 3p": 0.28}}, "structure": {"cell": {"a": 8.494, "b": 4.914, "c": 10.715, "beta": 109.15}, "sites": [["Sc", "2e", 0.0441, 0.25, 0.4204], ["Sc", "2e", 0.2309, 0.25, 0.0048], ["Sc", "2e", 0.361, 0.25, 0.3295], ["Sc", "2e", 0.4084, 0.25, 0.6198], ["Sc", "2e", 0.6682, 0.25, 0.2192], ["Sc", "2e", 0.843, 0.25, 0.8244], ["Mg", "2e", 0.54, 0.25, 0.9131], ["Al", "2e", 0.1226, 0.25, 0.7173], ["Al", "2e", 0.7273, 0.25, 0.5277], ["Al", "2e", 0.9603, 0.25, 0.1256]], "relaxed_in": "r²SCAN", "starting_structure": "a calculated one from the Alexandria database"}, "ground_state": {"method": "r²SCAN", "program": "our DFT code", "energy_above_hull_meV_per_atom": 52, "magnetic_order": "antiferromagnetic", "kind_of_order_is_decided_in_this_method": false}, "notes_on_the_results": {"notes": ["Within 1.5 eV of the Fermi level the density of states, per eV and atom and averaged over about 0.1 eV, is highest (1.30) at the upper end of that range. Within 1.5 eV of the Fermi level it is lowest (0.63) at −0.85 eV.", "The remaining notes are on the crystal's structure and ground state.", "The magnetic order is undecided, since the lowest states are too close to rank with confidence. DFT often gives a metal weak moments that the real one lacks, so this one's may not be real."]}, "run_times": {"this_property": ["Our DFT code, r²SCAN single point with density of states (40 atoms, 105 k-points, 448-point k-mesh for the density of states, spin-polarised): 12 min on 16 vCPUs (Intel Xeon)."]}}